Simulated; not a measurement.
{"formula": "Rb3Sc2TiTe6", "space_group": "C2/m", "property": "refractive index and optical absorption", "method": {"name": "r²SCAN+rVV10 by independent particles, moved to HSE06's gap, without excitons, local fields, phonons or spin–orbit coupling", "program": "dft", "known_error": "We have no test on magnets, and in our tests on 54 other crystals with direct gaps over 1.2 eV, it missed the refractive index measured below the gap by 3% on average."}, "notes": ["Spin–orbit coupling, which is left out, may change the gap and this spectrum.", "HSE06 can hold up moments and open a false gap in a compound that is really a metal, as many with one d electron or a mixed valence are.", "The onsets share the error of HSE06's gap. In our tests on 44 magnetic insulators of 3d metals, HSE06 missed the measured gap, mostly an edge of absorption, by 0.7 eV on average, and was usually too wide.", "The remaining notes are on the crystal's structure and ground state.", "Without a U, the gap in r²SCAN+rVV10 of a compound with moments on an open d shell can be several times too narrow.", "r²SCAN+rVV10 can choose the wrong magnetic order, or give one to a crystal that really has none."], "caution": "Some of these results are doubtful; see the notes after them.", "structure": {"cell": {"a": 7.386, "b": 12.796, "c": 8.734, "beta": 106.36}, "sites": [["Rb", "2a", 0, 0, 0], ["Rb", "4g", 0, 0.3311, 0], ["Sc", "4h", 0, 0.1667, 0.5], ["Ti", "2d", 0, 0.5, 0.5], ["Te", "4i", 0.2365, 0, 0.6898], ["Te", "8j", 0.2267, 0.3367, 0.6893]], "relaxed_in": "r²SCAN+rVV10", "starting_structure": "a calculated one from the Alexandria database"}, "values": {"refractive_index_at_long_wavelengths": 2.63, "electronic_permittivity": 6.93, "refractive_index_at_589_nm": 3.1, "refractive_index_at_589_nm_by_polarisation": {"perpendicular to the ab plane": 2.68, "at 13° from b": 3.26, "at 13° from a": 3.31}, "birefringence_at_long_wavelengths": 0.284, "birefringence_at_589_nm": 0.635, "abbe_number": null, "onset_of_direct_absorption_at_1_per_μm_eV": 1.87, "onset_above_band_gap_eV": 0.45, "onset_of_direct_absorption_at_10_per_μm_eV": 2.45, "direct_absorption_at_589_nm_per_μm": 6.4, "efficiency_of_an_ideal_solar_cell_0.5_μm_thick_by_direct_absorption_percent": 23.0}, "ground_state": {"method": "r²SCAN+rVV10", "program": "dft", "energy_above_hull_meV_per_atom": 18, "magnetic_order": "antiferromagnetic"}, "notes_on_the_results": {"notes": ["Every transition is moved up by 0.88 eV, which makes the least direct gap 1.53 eV, as in HSE06. The band gap in HSE06 is 1.42 eV, and without phonons nothing is absorbed between the two.", "The transition across r²SCAN+rVV10's least direct gap is forbidden or nearly so: its Kane energy 2|p|²/m is under 0.01 eV. The first transition at that point whose mean Kane energy is 1 eV or more lies 2.03 eV higher.", "Direct absorption that is under 1 per μm, but can still matter in a thick piece, begins at the least direct gap of 1.53 eV.", "Some polarisation reaches 1 per μm at 1.54 eV, and each has done so by 1.94 eV. But they don't all reach it at once until 2.36 eV.", "Up to 9 eV, the mean ε₂, smoothed by 0.1 eV, has peaks of 6.3 at 3.2 eV, 9.2 at 4.5 eV and 6.6 at 7.4 eV.", "Light of 589 nm lies above the direct gap, so the index there is the real part of a complex one, which we haven't tested and which can change fast with the wavelength. The mean index rises by 0.1692 from 656 to 486 nm, for an Abbe number of 12.4, which doesn't count, since the crystal absorbs at or near those wavelengths.", "Sunlight (AM1.5G) offers 32.0 mA/cm² above the band gap of 1.42 eV, of which a film 500 nm thick on a mirror, with no reflection at its front, absorbs 22.4 by direct transitions. With only the radiative loss of a perfect absorber with that gap, a film's efficiency would be 23.0%. That is as uncertain as the absorption near the edge.", "The shift exceeds the gap that it corrects, so the strength of the absorption near the edge is uncertain. Where that absorption is strong, the index is uncertain too, even at long wavelengths. In a magnet one shift for all transitions is crude, and those within an ion's own shell, which colour many such crystals, are missing. Its magnetic order, with its orbitals, has less symmetry than the given structure, and so adds to any difference between polarisations. Domains, or warmth, would average that part out. If p, d or f levels of Te form a band edge, spin–orbit coupling mixes them, which can brighten a weak or forbidden transition, though not one that parity forbids, and can shrink the spread between polarisations.", "The remaining notes are on the crystal's structure and ground state.", "In its magnetic order, a distortion strains the crystal by up to 0.2% and shifts atoms by up to 0.02 Å, which is averaged out in the structure that is given."]}, "run_times": {"this_property": ["HSE06 single point with band energies (24 atoms, 12 k-points, bands at 8 k-points, spin-polarised): 4.2 min on 32 vCPUs (Intel Xeon).", "r²SCAN+rVV10 single point with independent-particle optics (24 atoms, 60 k-points, 323 bands, k·p interpolation between the k-points, spin-polarised): 9.0 min on 16 vCPUs (Intel Xeon).", "r²SCAN+rVV10 single point with independent-particle optics (24 atoms, 60 k-points, 1 k-point for the optics, 69 empty bands, spin-polarised): 26 min on 16 vCPUs (Intel Xeon).", "Together these used 12 vCPU-hours."]}}